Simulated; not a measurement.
{"formula": "CuAs7PS7Cl", "space_group": "P2_1/c", "property": "Bader charges", "method": {"name": "r²SCAN+rVV10, with Bader's analysis of the density", "program": "our DFT code", "known_error": "In our tests on over 100 crystals, our DFT code's and VASP's mean charges of an element differed by 0.01 e in the median, and by about 0.3 e at most, in perchlorates, where our DFT code's match a calculation with all the electrons."}, "notes": ["Sites are numbered by element in the order of the structure's list, and are given only where an element's atoms differ by 0.05 e or more.", "A Bader charge is not an oxidation state: in a salt it's usually smaller, and in an alloy it also counts how the atoms share the space.", "Our own script averages the atoms' charges, and gives any maximum of the density on a bond between two like atoms of a non-metal or metalloid to those atoms.", "The remaining notes are on the crystal's structure and ground state.", "r²SCAN+rVV10 puts Cu's and Ag's filled d levels too high, so such a compound's gap is typically 0.6 to 1.1 eV too narrow, and can close."], "structure": {"cell": {"a": 9.546, "b": 13.282, "c": 13.577, "beta": 96.26}, "sites": [["Cu", "4e", 0.1247, 0.1687, 0.2125], ["As", "4e", 0.0367, 0.1398, 0.9417], ["As", "4e", 0.0992, 0.1078, 0.494], ["As", "4e", 0.1154, 0.6679, 0.9218], ["As", "4e", 0.1406, 0.7493, 0.1665], ["As", "4e", 0.3322, 0.5358, 0.3031], ["As", "4e", 0.4249, 0.0638, 0.6699], ["As", "4e", 0.4778, 0.1165, 0.8469], ["P", "4e", 0.3209, 0.0853, 0.2099], ["S", "4e", 0.0064, 0.6084, 0.1649], ["S", "4e", 0.0583, 0.6655, 0.4128], ["S", "4e", 0.214, 0.2479, 0.9807], ["S", "4e", 0.2747, 0.6905, 0.0535], ["S", "4e", 0.3121, 0.5403, 0.6153], ["S", "4e", 0.3799, 0.0246, 0.3502], ["S", "4e", 0.4961, 0.6574, 0.3261], ["Cl", "4e", 0.1509, 0.1582, 0.7357]], "relaxed_in": "r²SCAN+rVV10", "starting_structure": "a measured one from the Crystallography Open Database"}, "values": {"mean_charges_e": {"Cu": 0.53, "As": 0.49, "P": 0.96, "S": -0.61, "Cl": -0.66}, "charges_of_unlike_sites_e": {"As1": 0.61, "As2": 0.57, "As3": 0.62, "As4": 0.6, "As5": 0.35, "As6": 0.34, "As7": 0.34, "S1": -0.61, "S2": -0.61, "S3": -0.54, "S4": -0.58, "S5": -0.64, "S6": -0.65, "S7": -0.62}, "mean_basin_volumes_Å3": {"Cu": 14.0, "As": 24.6, "P": 14.8, "S": 28.3, "Cl": 26.7}}, "ground_state": {"method": "r²SCAN+rVV10", "program": "our DFT code", "energy_above_hull_meV_per_atom": 0, "magnetic_order": "none"}, "run_times": {"this_property": ["Our DFT code, r²SCAN+rVV10 single point with Bader charges (68 atoms, 24 k-points): 3.0 min on 16 vCPUs (Intel Xeon)."]}}